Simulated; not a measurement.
{"film": "amorphous Ge₂As₃Se₅", "guest": "Sr", "method": "Plane-wave PAW DFT in our DFT code, at Γ, in fixed periodic cells with one added atom of the guest. Many starts were proposed by a learned potential, and r²SCAN found every structure here, with a cutoff of 330 eV, coarse grids and a held total spin. Energies are single points at those structures, with a free spin and the program's search for lower electronic states, in r²SCAN, r²SCAN+rVV10 and PBEsol at 570 eV, and in HSE06 and DD-PBE0 at 510 eV. (The cutoffs are smooth, and the program's warnings quote their upper ends, 10% higher.) Another method may prefer another site, spin or path than r²SCAN's. DD-PBE0 is PBE0 with 1/ε∞ of exact exchange, here 0.14. A full shell with a wide gap was tested for a magnetic state only in r²SCAN. There is no spin–orbit coupling, and no thermal or zero-point term. A cell's highest filled and lowest empty Kohn–Sham levels are given where they lie at the guest, shifted for its images, which can put them outside the gap.", "cells": "The film is modelled by 6 periodic cells, with no surface, which were chosen from 10 for a low energy and a wide gap. First a learned NEP potential quenched them from the melt at a median rate of about 0.5 K/ps under 0.3 GPa, and the learned PET-MAD-S 1.6 annealed those. r²SCAN, in an earlier build of our DFT code, then aged each by keeping whichever of over 100 local disturbances lowered it, and r²SCAN+rVV10 relaxed it to zero stress. This record uses 2 of them.", "check_against_measurements": "We found no measured energy of solution or charge level to check these against. In As₂Se₃, cells with Cu, Ag or Au are stablest at −1 at mid-gap, while tracers of all three drift as about +1 in the real glass. In HSE06, +1 lies under 0.1 eV higher (4% of the gap or less). The guest's Bader charge is nearly the same at both, so the glass holds the two further electrons. Ten ions' bonds in silica, two silicate glasses and As₂Se₃ were a mean of 3.7% from those in X-ray absorption, and mostly too long, which missed our mark of 3%. The measured ions have compensating charges nearby, which these lack, and six are in a glass of another composition.", "known_errors": "Cells scatter by a median 0.14 eV, and in 10 trials another seed's first search moved the stablest energy by a mean of 0.15 eV (each about 6% of a typical one), and at worst by 0.65 eV. In cells four times as large, 9 energies at charge +1 moved by a mean of 0.02 eV (about 1%), 16 at +2 by 0.10 eV (2%), and 10 at higher charges by 0.25 eV (5%), and at worst by 0.53 eV. About a tenth of charged sites have a potential that is centred away from the guest, and can be further off. VASP's r²SCAN, at the same structures, differed from 21 energies of solution by a mean of 0.04 eV (1.5%). A search twice as hard found a site over 0.1 eV lower for 16 of 81 charges, and ended that much higher for 3. Real films have rarer and deeper sites, and other defects, than a few small cells do, and their density may differ.", "film_alone": {"atoms_in_a_cell": {"As": 30, "Ge": 20, "Se": 50}, "density_g_per_cm3": 4.48, "r²SCAN_permittivity_at_Γ_as_a_median_of_three_cells": {"static": 9.21, "optical": 6.99}, "gap_at_Γ_eV": {"r²SCAN": 1.32, "r²SCAN+rVV10": 1.31, "PBEsol": 1.06, "HSE06": 1.78, "DD-PBE0": 1.85}, "flaws_summed_over_these_cells": {"As with 4 bonds": 1, "Ge with 3 bonds": 2, "Ge with 2 bonds": 2, "Se with 3 bonds": 3, "Se with 1 bonds": 2}}, "definitions": "An energy of solution is that of moving one atom from its own crystal (fcc Sr, relaxed in each semilocal method on a dense mesh), or from the vacuum, to the lowest site found in a cell. Any electrons go to or from the middle of that method's gap. A real contact sets another Fermi level, and each eV higher adds the charge × 1 eV, so a negative energy needn't mean that the metal dissolves. A charge is the whole cell's, and needn't be the guest's oxidation state. Its images are corrected by Kumagai and Oba's scheme. Charges from 0 to +2 were tried. A learned potential relaxed over 100 starts in a cell, in its voids and its bonds, and at each charge r²SCAN relaxed the lowest few and some others. The guest replaces no atom, so a slow reaction with the film could end lower. A charge has values only if r²SCAN leaves no loose electron, hole or spin in the film in at least half of the cells, though the film's own bonds may take up or give a pair of electrons. A level under 0 or over the gap lies in a band. Two of the film's atoms count as bonded up to 0.33 Å over their covalent radii's sum, unless both are Si, Ge, B or P and they share two or more N, O or C neighbours. A bond is listed as broken or made only if their distance also changes by over 0.5 Å, and a metal's contacts with metals, Si or Ge aren't listed.", "stablest_charge_at_mid-gap": {"r²SCAN": "0", "r²SCAN+rVV10": "0", "PBEsol": "0", "HSE06": "0", "DD-PBE0": "0"}, "its_mean_energy_of_solution_eV": {"from_its_crystal": {"r²SCAN": -3.82, "r²SCAN+rVV10": -4.03, "PBEsol": -3.55}, "from_the_free_atom": {"r²SCAN": -5.65, "r²SCAN+rVV10": -6.01, "PBEsol": -5.36, "HSE06": -5.05, "DD-PBE0": -5.01}}, "mean_charge_levels_over_the_valence_edge_eV": {"r²SCAN+rVV10": {"+2/0": 0.13}, "PBEsol": {"+2/0": 0.1}, "HSE06": {"+2/0": 0.49}, "DD-PBE0": {"+2/0": 0.47}}, "methods_agree_on": {"the_stablest_charge": true, "the_sign_from_its_crystal": true, "the_sign_from_the_free_atom": true}, "by_charge": {"0": {"mean_from_its_crystal_eV": {"r²SCAN": -3.82, "r²SCAN+rVV10": -4.03, "PBEsol": -3.55}, "mean_from_the_free_atom_eV": {"r²SCAN": -5.65, "r²SCAN+rVV10": -6.01, "PBEsol": -5.36, "HSE06": -5.05, "DD-PBE0": -5.01}, "r²SCAN_lowest_sites": {"cell 1": {"from_its_crystal_eV": -3.79, "film's_bonds_changed": {"broken": {"As–Se": 2}, "made": {"As–As": 1}}, "neighbours_Å": "Se 3.06, Se 3.18, Se 3.21, Se 3.21, Se 3.51, Se 3.55, Se 3.58, As 3.71", "guest's_Bader_charge_e": 1.56, "cell's_moment_μB": 0, "atoms_within_3.6_Å_of_the_guest_xyz": "Se -2.36 1.64 -1.05; Se 2.22 -1.26 1.90; Se 2.65 1.67 -0.69; Se -0.58 -3.15 0.07; Se 0.43 3.01 1.76; Se -0.45 0.34 3.50; Se 0.63 1.11 -3.34"}, "cell 2": {"from_its_crystal_eV": -3.85, "film's_bonds_changed": {"broken": {"Se–Se": 1}}, "neighbours_Å": "Se 3.07, Se 3.14, Se 3.27, Se 3.39, Se 3.40, Ge 3.49, Se 3.54, Se 3.54, As 3.56, Se 3.59", "guest's_Bader_charge_e": 1.54, "cell's_moment_μB": 0, "atoms_within_3.6_Å_of_the_guest_xyz": "Se 0.69 0.29 -2.98; Se 1.86 -2.45 -0.64; Se -2.39 -1.75 -1.40; Se 0.57 2.55 2.16; Se -2.55 1.52 -1.67; Ge 3.21 -1.20 0.68; Se 2.05 -0.88 2.75; Se -0.82 -2.89 1.89; As 0.52 2.98 -1.88; As -1.63 -0.18 -3.19; Se 3.39 1.17 0.14"}}}, "+2": {"mean_from_its_crystal_eV": {"r²SCAN+rVV10": -2.99, "PBEsol": -2.68}, "mean_from_the_free_atom_eV": {"r²SCAN": -4.62, "r²SCAN+rVV10": -4.97, "PBEsol": -4.5, "HSE06": -4.25, "DD-PBE0": -4.1}, "r²SCAN_lowest_sites": {"cell 1": {"from_its_crystal_eV": -3.21, "charge_correction_in_that_eV": 0.62, "film's_bonds_changed": "none", "neighbours_Å": "Se 3.05, Se 3.06, Se 3.11, Se 3.19, Se 3.20, Ge 3.30, As 3.62, Se 3.63", "guest's_Bader_charge_e": 1.53, "cell's_moment_μB": 0, "atoms_within_3.6_Å_of_the_guest_xyz": "Se 2.38 -1.26 1.43; Se 0.72 2.81 0.97; Se -1.48 1.43 -2.34; Se -2.81 -1.43 -0.49; Se 2.02 1.36 -2.07; Ge -2.08 0.88 2.41"}, "cell 2": {"charge_correction_in_that_eV": 0.69, "film's_bonds_changed": {"broken": {"As–Se": 1}}, "neighbours_Å": "Se 3.17, Se 3.17, Se 3.19, Se 3.23, Se 3.47, As 3.52, Se 3.61", "guest's_Bader_charge_e": 1.58, "cell's_moment_μB": 0, "atoms_within_3.6_Å_of_the_guest_xyz": "Se -2.82 -0.64 1.31; Se -2.22 1.51 -1.68; Se 0.66 1.11 2.91; Se -1.46 -2.29 -1.75; Se -0.35 -2.60 2.28; As 3.08 -1.49 -0.81"}}}}, "charges_with_no_value": {"+1": "In r²SCAN much of the spin lies in the film, away from the guest, in most or all of the cells."}, "doubts": ["Some of these results are doubtful; see the notes after them."], "notes_on_the_results": {"doubts": ["No lower charge than the stablest was tried.", "At charge 0 in cell 1, the guest binds to or undoes a flaw of the cell's own (Ge with 2 bonds), which may hold some of the charge, and may be rarer in a real film.", "At charge +2 in cell 1, the guest binds to or undoes a flaw of the cell's own (Ge with 3 bonds, Se with 1 bonds), which may hold some of the charge, and may be rarer in a real film.", "At charge +2 in cell 2, the guest binds to or undoes a flaw of the cell's own (Se with 1 bonds, Se with 3 bonds), which may hold some of the charge, and may be rarer in a real film.", "At charge +2 in cell 2, the film ends 0.20 eV lower in r²SCAN once the guest is taken out again, and that gain isn't counted."]}, "run_times": ["the guest's starting places, by geometry alone, 2 runs: 7 to 8 s each on 4 vCPUs (AMD EPYC 9755).", "relaxations with a learned potential, and not DFT, 12 runs (101 atoms): 2 to 15 s each on one shared H100.", "relaxations at each charge, in r²SCAN at the searches' cutoff, in our DFT code, 2 runs (101 atoms): 78 to 103 s each on one H100.", "single points in r²SCAN, then r²SCAN+rVV10, then PBEsol, with the search for lower states, in our DFT code, 6 runs (100 to 101 atoms): 223 to 940 s each on 8 vCPUs (AMD EPYC, AMD EPYC 9755, Intel Xeon).", "single points in HSE06, then DD-PBE0, with the search for lower states, in our DFT code, 2 runs (100 atoms): 1,172 to 3,849 s each on 16 vCPUs (AMD EPYC, Intel Xeon).", "single points in HSE06, then DD-PBE0, with the search for lower states, in our DFT code, 4 runs (101 atoms): 45 to 49 s each on one H100.", "relaxations of the film with the guest taken out, in r²SCAN at the searches' cutoff, in our DFT code, 2 runs (100 atoms): 483 to 649 s each on 4 vCPUs (AMD EPYC 9755).", "single points in r²SCAN, with the search for lower states, in our DFT code (100 atoms): 368 s on 8 vCPUs (AMD EPYC 9755).", "the free atom in r²SCAN, in our DFT code (1 atoms): 42 s on 8 vCPUs (AMD EPYC).", "the free atom in r²SCAN+rVV10, in our DFT code (1 atoms): 44 s on 8 vCPUs (AMD EPYC).", "the free atom in PBEsol, in our DFT code (1 atoms): 8 s on 8 vCPUs (AMD EPYC).", "the free atom in HSE06, in our DFT code (1 atoms): 36 s on 8 vCPUs (AMD EPYC).", "the free atom in DD-PBE0, in our DFT code (1 atoms): 50 s on 8 vCPUs (AMD EPYC 9755).", "the guest's own crystal, relaxed in r²SCAN, in our DFT code (1 atoms): 41 s on 8 vCPUs (AMD EPYC).", "the guest's own crystal, relaxed in r²SCAN+rVV10, in our DFT code (1 atoms): 44 s on 8 vCPUs (AMD EPYC).", "the guest's own crystal, relaxed in PBEsol, in our DFT code (1 atoms): 12 s on 8 vCPUs (AMD EPYC)."]}